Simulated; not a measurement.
{"formula": "Ag2GaBSe4", "space_group": "I-4", "property": "electric field gradients and quadrupole couplings", "method": {"name": "r²SCAN", "program": "dft", "known_error": "In our tests on 74 crystals, 83 quadrupole couplings of various elements lay typically 10% from the measured ones, and within 25% four times in five, though small ones can be far off."}, "notes": ["The gradients are for atoms at rest. Vzz is the tensor's principal value of largest size. A coupling is the size of eQVzz/h, for the isotope's tabulated quadrupole moment Q (Stone, IAEA, INDC(NDS)-0833, 2021). A site's number counts its element's sites in the structure's order.", "The remaining notes are on the crystal's structure and ground state.", "r²SCAN puts Cu's and Ag's filled d levels too high, so such a compound's gap is typically 0.6 to 1.1 eV too narrow, and can close."], "caution": "Some of these results are doubtful; see the notes after them.", "structure": {"cell": {"a": 5.883, "c": 10.154}, "sites": [["Ag", "2a", 0, 0, 0], ["Ag", "2c", 0, 0.5, 0.25], ["Ga", "2b", 0, 0, 0.5], ["B", "2d", 0, 0.5, 0.75], ["Se", "8g", 0.1935, 0.2786, 0.6366]], "relaxed_in": "r²SCAN", "starting_structure": "a calculated one from the Alexandria database"}, "values": {"sites": {"Ag1": {"Vzz_1e21_V_per_m2": 3.8, "asymmetry": 0.0}, "Ag2": {"Vzz_1e21_V_per_m2": 10.2, "asymmetry": 0.0}, "Ga": {"Vzz_1e21_V_per_m2": -0.172, "asymmetry": 0.0, "Vzz_axis": "along c", "isotope": "69Ga", "quadrupole_coupling_size_MHz": 0.709, "highest_NQR_line_MHz": 0.355}, "B": {"Vzz_1e21_V_per_m2": 0.024, "asymmetry": 0.0, "isotope": "11B", "quadrupole_coupling_size_MHz": 0.024, "highest_NQR_line_MHz": 0.012}, "Se": {"Vzz_1e21_V_per_m2": -22.4, "asymmetry": 0.92}}}, "ground_state": {"method": "r²SCAN", "program": "dft", "energy_above_hull_meV_per_atom": 29, "magnetic_order": "none"}, "notes_on_the_results": {"notes": ["By Löwdin's projections, Ga's p orbital along the axis of Vzz holds 0.59 electrons, and the two across it 0.58 each on average. These counts move charge from anions to cations, so they compare only between sites with like neighbours, and to about 0.03 electron. In our tests an imbalance of under 0.2 electron followed the gradient poorly.", "Where the asymmetry is near 1, Vzz's sign and axis say little."]}, "run_times": {"this_property": ["r²SCAN single point with electric field gradients (8 atoms, 245 k-points): 13 s on 4 vCPUs (AMD EPYC).", "r²SCAN single point (8 atoms, 245 k-points): 15 s on 4 vCPUs (AMD EPYC).", "Together these used 1.9 vCPU-minutes."]}}